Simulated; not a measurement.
{"formula": "Li3Eu2NbN4", "space_group": "C2/c", "property": "Mössbauer parameters", "of": {"nucleus": "151Eu"}, "method": {"name": "r²SCAN", "program": "dft", "known_error": "In our tests its isomer shifts missed 26 measured ones by 1.3 mm/s on average, of a range of 14."}, "notes": ["The parameters are for atoms at rest. Velocities are for the γ ray of 21.54 keV. The coupling is eQVzz, for the ground level's tabulated quadrupole moment Q of +903 mb (Stone, IAEA, INDC(NDS)-0833, 2021).", "The isomer shift is against EuF₃, from the density at the nucleus by a straight line that is fitted to the measured shifts of 26 sites. It spreads the shifts of Eu(II) about half as widely again as they are measured. For Eu(III) it has held only in oxides and a fluoride. Beside Cl and Br, r²SCAN left that ion partly divalent, and its shift 4 mm/s too low. We haven't compared this nucleus's calculated couplings with measured ones.", "Spin–orbit coupling is left out, which can move the gradients at and beside Eu. In our tests it moved some heavy elements' by next to nothing, and Bi's in Bi₂Se₃ by over half.", "The gradients are those of the magnetic state, whose order, uneven filling of the orbitals or slight distortion can give a site a gradient or an asymmetry that the structure's symmetry forbids.", "The remaining notes are on the crystal's structure and ground state.", "r²SCAN can make the volume of a compound of divalent Eu 5% too small.", "r²SCAN puts europium's filled 4f states too high, so the real gap may be much wider than r²SCAN's.", "r²SCAN can choose the wrong magnetic order, or give one to a crystal that really has none."], "caution": "The crystal's structure or ground state is in some doubt; see the notes after the results.", "structure": {"cell": {"a": 10.573, "b": 5.542, "c": 10.929, "beta": 120.7}, "sites": [["Li", "4e", 0, 0.1417, 0.25], ["Li", "8f", 0.2019, 0.22, 0.5712], ["Eu", "8f", 0.1387, 0.2753, 0.099], ["Nb", "4e", 0, 0.6599, 0.25], ["N", "8f", 0.1049, 0.1293, 0.6859], ["N", "8f", 0.1244, 0.4457, 0.4071]], "relaxed_in": "r²SCAN", "starting_structure": "a calculated one from the Open Quantum Materials Database"}, "values": {"sites": {"Eu": {"isomer_shift_mm_per_s": -10.3, "quadrupole_coupling_mm_per_s": 28.45, "Vzz_1e21_V_per_m2": 22.6, "asymmetry": 0.53, "Vzz_axis": "at 79° to its shortest bond (to N)"}}}, "ground_state": {"method": "r²SCAN", "program": "dft", "energy_above_hull_meV_per_atom": 55, "magnetic_order": "ferromagnetic"}, "notes_on_the_results": {"notes": ["No hyperfine field is given, since in our tests at Eu and Gd its contact part was 3 to 8 times the whole measured field.", "The remaining notes are on the crystal's structure and ground state.", "The crystal's relaxation moved far from the starting structure."]}, "run_times": {"this_property": ["r²SCAN single point with electric field gradients (20 atoms, 144 k-points, spin-polarised): 20 s on 16 vCPUs (AMD EPYC)."]}}